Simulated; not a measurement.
{"formula": "ScNiBC", "space_group": "P4/nmm", "property": "electric field gradients and quadrupole couplings", "method": {"name": "r²SCAN", "program": "our DFT code", "known_error": "In our tests on 74 crystals, 83 quadrupole couplings of various elements lay typically 10% from the measured ones, and within 25% four times in five, though small ones can be far off."}, "notes": ["The gradients are for atoms at rest. Vzz is the tensor's principal value of largest size. A coupling is the size of eQVzz/h, for the isotope's tabulated quadrupole moment Q (Stone, IAEA, INDC(NDS)-0833, 2021).", "The gradient at Ni is less sure than the known error says. In our repeats of gradients over 0.3 × 10²¹ V/m² that passed our other checks, our DFT code's and VASP's sizes differed by over a quarter at 17 of 48 sites of Ni and 12 of 44 of Ir, against 4% of all others."], "caution": "Some of these results are doubtful; see the notes after them.", "structure": {"origin_choice": 2, "cell": {"a": 3.372, "c": 7.474}, "sites": [["Sc", "2c", 0.25, 0.25, 0.3481], ["Ni", "2a", 0.75, 0.25, 0], ["B", "2c", 0.25, 0.25, 0.8441], ["C", "2c", 0.25, 0.25, 0.6455]], "relaxed_in": "r²SCAN", "starting_structure": "a calculated one from the Alexandria database"}, "values": {"sites": {"Sc": {"Vzz_1e21_V_per_m2": 1.18, "asymmetry": 0.0, "isotope": "45Sc", "quadrupole_coupling_size_MHz": 6.28, "highest_NQR_line_MHz": 1.35}, "Ni": {"Vzz_1e21_V_per_m2": 4.96, "asymmetry": 0.0, "isotope": "61Ni", "quadrupole_coupling_size_MHz": 19.4, "highest_NQR_line_MHz": 9.72}, "B": {"Vzz_1e21_V_per_m2": -1.64, "asymmetry": 0.0, "Vzz_axis": "along c (towards a neighbouring C)", "isotope": "11B", "quadrupole_coupling_size_MHz": 1.61, "highest_NQR_line_MHz": 0.805}, "C": {"Vzz_1e21_V_per_m2": -1.74, "asymmetry": 0.0}}}, "ground_state": {"method": "r²SCAN", "program": "our DFT code", "energy_above_hull_meV_per_atom": 0, "magnetic_order": "none"}, "notes_on_the_results": {"notes": ["By Löwdin's projections, B's p orbital along the axis of Vzz holds 0.99 electrons, and the two across it 0.87 each on average. These counts move charge from anions to cations, so they compare only between sites with like neighbours, and to about 0.03 electron. In our tests an imbalance of under 0.2 electron followed the gradient poorly.", "At Sc, Ni and C, a coarser mesh of k-points may change the gradient by up to a quarter, or by 0.04 × 10²¹ V/m² where it is small."]}, "run_times": {"this_property": ["Our DFT code, r²SCAN single point with electric field gradients (8 atoms, 4,536 k-points): 11 s on 16 vCPUs (AMD EPYC).", "Our DFT code, r²SCAN single point with electric field gradients (8 atoms, 2,250 k-points): 20 s on 4 vCPUs (AMD EPYC).", "Our DFT code, r²SCAN single point (8 atoms, 1,024 k-points): 16 s on 4 vCPUs (AMD EPYC).", "Together these used 5.3 vCPU-minutes."]}}